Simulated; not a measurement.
{"formula": "Ba2ZnOsO6", "space_group": "Fm-3m", "property": "Mössbauer parameters", "of": {"nucleus": "189Os"}, "method": {"name": "r²SCAN", "program": "dft", "known_error": "In our tests its isomer shifts missed 5 measured ones by 0.18 mm/s on average, of a range of 5.3."}, "notes": ["The parameters are for atoms at rest. They are calculated with harder PAW data than usual. Velocities are for the γ ray of 36.2 keV.", "The hyperfine field rests on the calculated magnetic order, leaves out its orbital and dipolar parts, which can be as large, and isn't given as a value. It has hardly been tested at this nucleus, and may be several times off.", "The isomer shift is against a source of ¹⁸⁹Ir, from the density at the nucleus by a straight line that is fitted to the measured shifts of 5 sites. So few sites, none of them in an alloy, make the known error itself unsure, and three of them are complex ions, which we calculated in salts of our own choice.", "The values leave out spin–orbit coupling.", "The remaining notes are on the crystal's structure and ground state.", "Without a U, r²SCAN can turn an insulating oxide or halide with moments into a metal.", "The magnetic orders were compared without spin–orbit coupling, which is strong on Os, and can change which is lowest.", "r²SCAN can give a metal moments that are too large, or that the real one lacks, and can choose the wrong order."], "caution": "The crystal's structure or ground state is in some doubt; see the notes after the results.", "values": {"sites": {"Os": {"isomer_shift_mm_per_s": -0.78, "quadrupole_coupling_mm_per_s": 0, "contact_hyperfine_field_T": null}}}, "structure": {"cell": {"a": 8.092}, "sites": [["Ba", "8c", 0.25, 0.25, 0.25], ["Zn", "4a", 0, 0, 0], ["Os", "4b", 0.5, 0.5, 0.5], ["O", "24e", 0.2613, 0, 0]], "relaxed_in": "r²SCAN", "starting_structure": "a calculated one from the Open Quantum Materials Database"}, "ground_state": {"method": "r²SCAN", "program": "dft", "energy_above_hull_meV_per_atom": 0, "magnetic_order": "ferromagnetic"}, "notes_on_the_results": {"notes": ["At Os the calculation gives a contact hyperfine field of −80.1 T, counted as positive along the crystal's net spin moment.", "By Löwdin's projections, Os's d orbitals hold 5.62 electrons. These counts move charge from anions to cations, so they compare only between sites with like neighbours, and to about 0.03 electron.", "The remaining notes are on the crystal's structure and ground state.", "The Os ions lie on a symmetry axis and, by a rough count from the net moment, may have their d level partly filled. Uniform strains that split it led to no clearly lower state, but no run started from a Jahn–Teller distortion that alternates from ion to ion. So r²SCAN could have missed a gap that needs such a distortion, or an order of the orbitals or charges."]}, "run_times": {"this_property": ["r²SCAN single point with electric field gradients (10 atoms, 14×14×14 k-mesh, spin-polarised, 800 eV cutoff): 31 s on 16 vCPUs (AMD EPYC).", "r²SCAN single point with electric field gradients (10 atoms, 11×11×11 k-mesh, spin-polarised, 800 eV cutoff): 62 s on 4 vCPUs (AMD EPYC).", "r²SCAN single point (10 atoms, 1,024 k-points, spin-polarised): 29 s on 4 vCPUs (AMD EPYC).", "Together these used 14 vCPU-minutes."]}}